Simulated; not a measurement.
{"formula": "YCoIr", "space_group": "Imma", "property": "optical response and colour of a metal", "method": {"name": "r²SCAN", "program": "dft", "known_error": "In our tests on 21 metals, its reflectance near 633 nm missed the measured one by 4 percentage points in the median, but by 19 to 28 in copper, TiN and AuAl₂, and in an earlier test by 38 in VN."}, "notes": ["The spectrum is that of independent particles, without local fields or spin–orbit coupling. The free electrons' damping isn't calculated, but taken as 0.1 eV. The transitions between bands are smeared by 0.1 eV, and their lifetimes, which would smooth peaks and dips, are left out.", "A reflectance is a flat surface's at normal incidence, and the colour is that of its mirror reflection in daylight. They and ε are means over polarisations. The film is free-standing and has that mean ε, and the sunlight is AM1.5G. The sphere is far smaller than the wavelength, and a value for a range is a mean over photon energy.", "These are the figures of the magnetic order that is given, and can change much with that order. The plasma energy and colour can be far off if the moments are false.", "The lowest plasmon is taken as the first energy at which ε₁ rises through zero with an ε₂ under 2, or under 5 if that zero is sharp. The strongest peak of energy loss can lie far higher. Over 8 eV ε₁ often grazes zero, so the plasmon can be many eV wide, and another zero could have counted. Its energy hasn't been tested against measurement.", "The remaining notes are on the crystal's structure and ground state.", "r²SCAN puts the magnetic metals Cr, Fe and Co too low in energy beside many of their compounds, so one that has been made can seem unstable, most of all where that element is among its competing phases.", "r²SCAN can give a metal moments that are too large, or that the real one lacks, and can choose the wrong order."], "structure": {"cell": {"a": 5, "b": 5.575, "c": 7.234}, "sites": [["Y", "4e", 0, 0.25, 0.6196], ["Co", "4c", 0.25, 0.25, 0.25], ["Ir", "4a", 0, 0, 0]], "relaxed_in": "r²SCAN", "starting_structure": "a calculated one from the Alexandria database"}, "values": {"unscreened_plasma_energy_of_free_electrons_eV": 3.63, "least_unscreened_plasma_energy_over_polarisations_eV": 3.49, "polarisation_of_plasmon_and_onset": "none, as they are those of the mean ε", "lowest_plasmon_eV": 13.48, "interband_onset_eV": null, "reflectance_percent": {"450 nm": 57, "550 nm": 57, "633 nm": 58, "650 nm": 59}, "permittivity_at_633_nm": {"ε1": -0.82, "ε2": 25}, "interband_ε2": {"0.5 eV": 51, "0.75 eV": 47, "1 eV": 46, "1.25 eV": 36, "1.5 eV": 30, "2 eV": 24, "3 eV": 15, "5 eV": 8.1}, "plasmonic_quality_−ε1/ε2_at_633_nm": 0.03, "colour_CIELAB": {"L*": 80, "a*": 1, "b*": 0, "C*": 1}, "sunlight_absorbed_by_an_opaque_piece_percent": 40, "daylight_through_a_10_nm_film_percent": 18, "width_of_hyperbolic_range_eV": 0.0, "absorption_of_a_small_sphere_in_water_um2_per_um3": {"400 to 700 nm": 13, "700 to 1350 nm": 4.1}, "mean_interband_ε2_from_800_to_2500_nm": 42}, "ground_state": {"method": "r²SCAN", "program": "dft", "energy_above_hull_meV_per_atom": 7, "magnetic_order": "ferromagnetic"}, "notes_on_the_results": {"notes": ["The free electrons' plasma energy is 3.63 eV (3.5 along a, 3.7 along b and 3.7 along c). The mean ε₁ first rises through zero at 0.60 eV, but with an ε₂ of 53 that is too damped to count as a plasmon. The lowest zero that is sharp, or has little loss, is the plasmon at 13.48 eV.", "The mean ε₂ of the transitions between bands is already over 1 at 0.3 eV, the lowest energy that is looked at, so no onset is given. A clear window, in which it stays under 1 just above the plasmon, is looked for only where the plasmon lies under 5 eV.", "At 633 nm, by axis, ε is −1.1 + 24i along a, −2.5 + 22i along b and 1.2 + 27i along c.", "The absorption of a small sphere of it in water has no strong, clear peak between 0.5 and 5 eV, but rises to 64 μm² per μm³ by 5 eV. The sphere's plasmon needs ε₁ near −3.5 and a small ε₂.", "From 7.16 eV to 7.89 eV, ε₁ is negative for one polarisation and positive for another, and that is the widest of several such stretches. But to count as hyperbolic it has to be larger in size than ε₂ in both, and no such range is 0.05 eV wide. Within that stretch it comes nearest at 7.52 eV, where ε is −2.4 + 3.8i along a, 0.38 + 4.3i along b and −1.8 + 3.7i along c."]}, "run_times": {"this_property": ["r²SCAN single point with independent-particle optics (6 atoms, 1,024 k-points, 109 bands, k·p interpolation between the k-points, spin-polarised): 92 s on 16 vCPUs (AMD EPYC)."]}}